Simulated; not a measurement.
{"material": "amorphous Zr₆₅Ba₁₉Ti₁₆ oxide", "nominal_atomic_percent": {"Ba": 6.76, "O": 64.41, "Ti": 5.69, "Zr": 23.13}, "how_its_cells_were_made": "The learned potential PET-MAD-S 1.6 cooled 6 melts of about 99 atoms (starting temperature 3800 to 4300 K) at 84 to 95 K/ps, with its pressure corrected to DFT's, to 45% of their starting temperature, and then to 300 K in a few ps. VASP, in r²SCAN+rVV10 without spin, then relaxed each glass's atoms and volume at 0 K. Springs kept the hot anions from pairing. So fast a quench leaves more disorder than a real glass has, and the composition may really crystallise or unmix.", "cells": 6, "density": {"method": "The volume that VASP's r²SCAN+rVV10 gave after the learned potential's quench.", "known_error": "It was 4% from the measured density (root mean square) in 45 oxide glasses and dense films.", "g_per_cm3": 5.2}, "thermal_conductivity": {"method": "Calculated by the harmonic theory of Allen and Feldman, in r²SCAN+rVV10 without spin, by our plane-wave PAW DFT code. That relaxed each cell's atoms again at its volume, to 0.003 eV/Å, and found its force constants by perturbation theory, at 500 eV and Γ. They were interpolated to 4×4×4 wavevectors, with the long-ranged forces of the Born charges. A mode's diffusivity sums its couplings to the others by the heat flux, and we gave that sum's delta function a Gaussian's standard deviation of 1 to 1.1 meV, which is four spacings of the lower half of the modes. The modes have Bose–Einstein statistics, and the structure is frozen at every temperature. Anharmonicity, the long free paths of sound waves, any electrons' heat and a film's interfaces are left out.", "known_error": "It usually reads low, and it failed its check on films. For about 55 bulk oxide glasses at room temperature, it gave a median 0.8 of the measured value, and 0.65 to 1.1 for eight in ten. About a quarter of those were measured as diffusivities, which we multiplied by our own heat capacities. For 19 oxide and nitride films the median was 0.8 too, but that range was 0.5 to 1.6, and it predicted the changes between one laboratory's films no better than assuming none. In–Zn and In–Ga–Zn oxides read 0.45 to 0.75, and no oxide of Hf or Zr could be checked. Other temperatures are nearly unchecked, and the cold values can be much lower still, as Si₃N₄'s was at 100 K.", "numerical_tests": "In tests on three to fourteen oxide cells each, other k-points, a higher cutoff or HSE06 moved the value at 300 K by under 2%. Twice the atoms moved Al₂O₃'s by 2%, and SiO₂'s by −1 ± 8%. VASP's force constants, with our own sum, agreed within 3% in two cells.", "cautions": ["Some of these results are doubtful; see the notes after them."], "at_300_k_w_per_m_k": 0.823, "its_standard_error_over_the_cells": 0.01, "by_cell_at_300_k_w_per_m_k": {"1": 0.8, "2": 0.844, "3": 0.843, "4": 0.839, "5": 0.767, "6": 0.847}, "thermal_diffusivity_at_300_k_mm2_per_s": 0.357, "by_temperature_w_per_m_k": {"100 K": 0.411, "150 K": 0.571, "200 K": 0.686, "250 K": 0.767, "300 K": 0.823, "400 K": 0.893, "500 K": 0.931, "600 K": 0.953}, "notes_on_the_results": {"cautions": ["In cell 4, some interpolated modes away from Γ are imaginary, and are left out."]}}, "minimum_thermal_conductivity": {"method": "Cahill and Pohl's formula, for comparison, with the speeds of sound from Voigt's averages of VASP's r²SCAN+rVV10 elastic constants. For those a learned potential proposed how the ions follow a strain.", "known_error": "For about 75 oxides and nitrides, the value at 300 K was a median 1.0 times the measured one, and 0.7 to 1.6 for eight in ten. Such cells' Young's moduli average about a fifth under the measured ones, so the speeds are probably a tenth low.", "longitudinal_and_transverse_speeds_km_per_s": [5.24, 2.75], "at_300_k_w_per_m_k": 0.92, "at_high_temperature_w_per_m_k": 1.0}, "thermodynamics": {"method": "Our harmonic sums over the same r²SCAN+rVV10 modes of our DFT code, at constant volume.", "known_error": "They weren't checked against measurements. They leave out anharmonicity, expansion, the glass transition and the configurational entropy.", "heat_capacity_j_per_g_k": {"100 K": 0.186, "150 K": 0.28, "200 K": 0.353, "250 K": 0.405, "300 K": 0.443, "400 K": 0.491, "500 K": 0.518, "600 K": 0.534}, "vibrational_entropy_at_300_k_j_per_k_and_mole_of_atoms": 20.6, "zero_point_energy_mev_per_atom": 65.4}, "vibrations": {"method": "Our sums over the same harmonic r²SCAN+rVV10 modes and Allen–Feldman diffusivities of our DFT code, with the cells pooled. A participation ratio is 1 where all atoms share a mode's energy equally.", "known_error": "They weren't checked against measurements. In four cells of various glasses, VASP's wavenumbers agreed within about 5 cm⁻¹ (root mean square). So small a cell describes the lowest band poorly, and overstates a localised mode's participation ratio.", "columns": ["per cent of the modes", "their mean diffusivity in mm²/s", "per cent of the conductivity at 300 K", "their mean participation ratio at Γ", "per cent of the infrared intensity at Γ, by the Born charges of every cell"], "by_wavenumber_per_cm": {"0 to 50": [2.0, 0.789, 5.7, 0.09, 0.2], "50 to 100": [7.9, 0.478, 13.6, 0.17, 1.1], "100 to 150": [9.1, 0.452, 14.5, 0.32, 2.2], "150 to 200": [9.0, 0.388, 12.0, 0.38, 3.8], "200 to 250": [9.1, 0.347, 10.4, 0.42, 5.7], "250 to 300": [8.6, 0.324, 8.8, 0.42, 9.2], "300 to 350": [8.0, 0.31, 7.4, 0.41, 13.3], "350 to 400": [7.5, 0.3, 6.3, 0.39, 13.6], "400 to 450": [7.4, 0.285, 5.5, 0.36, 11.8], "450 to 500": [6.9, 0.283, 4.7, 0.34, 11.5], "500 to 550": [6.1, 0.272, 3.7, 0.3, 10.0], "550 to 600": [5.3, 0.264, 2.8, 0.27, 7.2], "600 to 650": [3.3, 0.242, 1.4, 0.27, 3.5], "650 to 700": [2.8, 0.283, 1.3, 0.26, 1.9], "700 to 750": [3.4, 0.262, 1.3, 0.23, 2.5], "750 to 800": [2.2, 0.208, 0.6, 0.16, 1.4], "800 to 850": [1.2, 0.129, 0.2, 0.08, 0.9], "850 to 900": [0.3, 0.016, 0.0, 0.04, 0.2], "900 to 950": [0.1, 0.057, 0.0, 0.03, 0.1]}}, "dielectric_response": {"method": "Perturbation theory in r²SCAN+rVV10 by our DFT code, on a shifted 2×2×2 mesh, with the ions' part from the harmonic modes at Γ. One soft mode can dominate that part in a cell, so these are medians over every cell.", "known_error": "These weren't themselves checked against measurements. In 356 oxide cells both constants were a median 2% above those of a method in VASP, whose static constant erred by about 25% against measured oxides. That one was 1.6 to 1.8 times too high for five of nine films with much La or Zr, and only 0.4 to 0.6 of the four highest measured constants, those of Nb₂O₅, SrTa₂O₆, LaLuO₃ and a bismuth borate.", "electronic_dielectric_constant": 4.43, "static_dielectric_constant": 21.5, "mean_born_charges_e": {"Ba": 2.86, "O": -2.52, "Ti": 4.57, "Zr": 5.0}}, "run_times": ["r²SCAN+rVV10 relaxation, perturbation theory with a field and Allen–Feldman sums in our DFT code, 6 runs (98 to 101 atoms): 557 to 780 s each on 16 vCPUs (AMD EPYC)."]}